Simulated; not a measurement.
{"formula": "TlPuO4", "space_group": "P2_1/c", "property": "altermagnetism and spin splitting", "method": {"name": "r²SCAN+U (U = 1 eV on Pu)", "program": "dft", "known_error": "Its classing of a given order agreed with a second analysis for all 137 antiferromagnets in our tests, and r²SCAN overstated the largest splitting by 40% in the one metal that we set against photoemission (Yang et al., arXiv:2405.12575)."}, "notes": ["These values belong to the calculated collinear order, which may well not be the real one, and another order would have others.", "In the calculated order, spins are opposed in all of the Pu–Pu pairs at 4.03 Å and in none at 5.53 Å. The real crystal's pattern can be another.", "The remaining notes are on the crystal's structure and ground state.", "The moments on plutonium are the spins alone, without the orbital moment, which opposes the spin and is usually as large or larger. The real moments on plutonium, and their order, may be quite different, or they may vanish.", "With spin–orbit coupling a gap in r²SCAN+U is usually too narrow, so it needn't be nearer the real one than the gap without.", "r²SCAN+U can choose the wrong magnetic order, or give one to a crystal that really has none."], "caution": "Some of these results are doubtful; see the notes after them.", "values": {"is_altermagnet": true, "largest_spin_moment_within_a_sphere_μB": 1.0, "wave_type": "d", "mean_splitting_in_the_top_1_eV_of_filled_states_eV": 0.032, "mean_splitting_in_the_bottom_1_eV_of_empty_states_eV": 0.024, "largest_splitting_in_those_filled_states_eV": 0.168, "is_clearly_below_other_sorts_of_order": false, "best_other_order_less_best_altermagnet_meV_per_magnetic_atom": -0.2}, "structure": {"cell": {"a": 6.217, "b": 5.861, "c": 5.532, "beta": 93.57}, "sites": [["Tl", "2a", 0, 0, 0], ["Pu", "2d", 0.5, 0, 0.5], ["O", "4e", 0.2236, 0.094, 0.5213], ["O", "4e", 0.4122, 0.6685, 0.7115]], "relaxed_in": "r²SCAN+U (U = 1 eV on Pu)", "starting_structure": "a calculated one from the Alexandria database"}, "ground_state": {"method": "r²SCAN+U", "program": "dft", "energy_above_hull_meV_per_atom": 212, "magnetic_order": "antiferromagnetic"}, "notes_on_the_results": {"notes": ["It is an altermagnet, of d-wave type. No translation or inversion takes one spin's atoms to the other's, but a twofold screw rotation does. So the two spins' bands are split, with a sign that changes across two surfaces through Γ. Of the orders that were searched, the best that isn't an altermagnet lies within 0.5 meV per Pu of it, which is too close to rank. That compares the best order of each sort on the structure and k-points of the search's rougher runs, and so leaves out what each gains by relaxing. An order that alternates from cell to cell is no altermagnet. For each of the 7 distinct ways to double the cell, the one that is most like this order was also run, with no atom moved from this order's own relaxed structure. The lowest of those, which alternates across the (100) planes, lies within 0.5 meV per Pu of it, which is too close to rank. The energy that is given for the best other order counts the lowest of the doubled cells too.", "The splittings leave out spin–orbit coupling, and are between each band and the same band of the other spin at its k-point. A mean splitting is over a mesh of 1,009 k-points that is skewed to keep off the planes where symmetry allows no splitting. The largest splitting found in the top 1 eV of the filled states is 0.17 eV, between −0.81 and −0.64 eV from the valence top, at a point near k = (0.36, 0.35, −0.36). Bands are paired in order of energy, which understates a splitting where they cross. Here k is in the reciprocal axes of the conventional cell."]}, "run_times": {"this_property": ["r²SCAN+U single point with band energies (12 atoms, 200 k-points, bands at 504 k-points, spin-polarised): 2.9 min on 16 vCPUs (Intel Xeon).", "r²SCAN+U single point, 8 runs (spin-polarised): from 36 s to 3.3 min (both of those: 24 atoms, 64 k-points) on 16 vCPUs, summing to 14 min.", "Together these used 4.6 vCPU-hours."]}}